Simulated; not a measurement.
{"formula": "Cs4BiH", "space_group": "C2/c", "property": "orbital make-up of the electronic states", "method": {"name": "r²SCAN+rVV10, with Löwdin's projections of the states", "program": "our DFT code", "known_error": "In our tests on 61 crystals, our DFT code and VASP agreed within 0.05 eV on a centre and 1 point on a share nine times in ten, but another choice of orbitals often changes a share by 10 to 60% of itself, and typically moves a centre by 0.1 eV, or by 0.3 for an early metal's d and 0.7 for a metal's p."}, "notes": ["Our DFT code projects the states on free atoms' orbitals, made orthogonal by Löwdin's method, and our own script averages over energy, so counts and shares are approximate.", "A shell's centre is the mean energy of the middle 80% of its filled states, over all its element's atoms, and its marks are the means around their 10% and 90% points. Its count includes its share of the bonds, so a formally empty shell has one too.", "Energies are from the valence-band top, and states are counted down to −12 eV, or −17 for Cs 5p, Bi 6s and Bi 6p. A shell may have gaps between its marks, so its centre is a mean and needn't be a level. Weight in a distant band can pull a mark far out, and the centre too.", "The shares of the highest filled and the lowest empty state are means over any states that are degenerate with them. Those within 0.3 eV can differ, since a flatter band nearby can outweigh that state.", "The empty d shell of Cs isn't projected on, so the other atoms' shares take in part of that weight.", "These states are calculated without spin–orbit coupling, which would split Bi 6p and Cs 5p.", "The remaining notes are on the crystal's structure and ground state.", "Without spin–orbit coupling, the gap in r²SCAN+rVV10 of a compound of Pb, Bi or Po can be far wider than the real one, as it is in PbTe and Bi₂Te₃.", "With spin–orbit coupling a gap in r²SCAN+rVV10 is usually too narrow, so it needn't be nearer the real one than the gap without."], "caution": "Some of these results are doubtful; see the notes after them.", "structure": {"cell": {"a": 10.201, "b": 15.608, "c": 7.1, "beta": 107.07}, "sites": [["Cs", "8f", 0.1071, 0.1521, 0.0566], ["Cs", "8f", 0.2009, 0.4234, 0.3521], ["Bi", "4e", 0, 0.6428, 0.25], ["H", "4e", 0, -0.0063, 0.25]], "relaxed_in": "r²SCAN+rVV10", "starting_structure": "a calculated one from the Alexandria database"}, "values": {"filled_shells": {"Cs 5p": {"electrons_per_atom": 6.0, "centre_eV": -10.13, "lower_mark_eV": -10.7, "upper_mark_eV": -9.7}, "Bi 6s": {"electrons_per_atom": 1.8, "centre_eV": -8.89, "lower_mark_eV": -10.3, "upper_mark_eV": -8.7}, "Bi 6p": {"electrons_per_atom": 4.7, "centre_eV": -0.38, "lower_mark_eV": -0.7, "upper_mark_eV": -0.1}, "H 1s": {"electrons_per_atom": 1.6, "centre_eV": -2.27, "lower_mark_eV": -2.5, "upper_mark_eV": -2.0}}, "shares_within_0.3_eV_of_the_valence_band_top_percent": {"Bi 6p": 85, "the rest": 14}, "shares_within_0.3_eV_of_the_conduction_band_bottom_percent": {"H 1s": 8, "Bi 6s": 8, "Bi 6p": 7, "the rest": 77}, "shares_of_the_highest_filled_state_percent": {"Bi 6p": 90, "the rest": 9}, "shares_of_the_lowest_empty_state_percent": {"H 1s": 14, "Bi 6s": 9, "the rest": 77}}, "ground_state": {"method": "r²SCAN+rVV10", "program": "our DFT code", "energy_above_hull_meV_per_atom": 50, "magnetic_order": "none"}, "notes_on_the_results": {"notes": ["The highest energy at which Cs 5p holds most of the states is −9.59 eV, and the next band begins 0.65 eV above that.", "The rest of the states lies in shells that aren't named, such as most elements' outer s, or in no orbital, as between the atoms. At the conduction-band bottom it is so large that the named shells are a poor description. Most metals' empty p shells aren't projected on, so their neighbours' counts and shares take in part of that weight."]}, "run_times": {"this_property": ["Our DFT code, r²SCAN+rVV10 single point with density of states (12 atoms, 80 k-points, 392-point k-mesh for the density of states): 57 s on 16 vCPUs (Intel Xeon)."]}}